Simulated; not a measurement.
{"formula": "Zn3BeO4", "space_group": "Pmn2_1", "property": "point defect", "of": {"defect": "O vacancy", "site": ["O", "4b", 0.2231, 0.6817, 0.6047]}, "method": {"name": "DD-RSH-CAM supercell at one k-point, with the atoms held where r²SCAN left them after a search in PBEsol, and corrected for its size", "program": "VASP 6.6.1, with our DFT code for the band gap and the permittivities, and pydefect 0.10.1 for the correction", "known_error": "Seven anion vacancies' levels were 0.2 eV from measured ones on average."}, "notes": ["Charges from +2 to 0 were calculated, in a supercell of 64 atoms whose images lie 9.6 Å apart. There, at one mean-value k-point, away from Γ, VASP relaxed nine defect structures with PBEsol, and then, with r²SCAN, the best at each charge that the defect held. A relaxation stops, often at its first step in the second functional, once it is predicted to gain under 4 meV more in the first or 8 meV in the second, and that gain is counted. One that runs out of steps may have up to 50 meV left. The size correction (after Kumagai and Oba) uses a static permittivity of 8.3 to 9.0 by axis. Of three sites it is on the one that is lowest at a charge of +2, by 0.04 and 0.11 eV in PBEsol. Its other charges were started only there, and on another site its levels may differ.", "In our tests on nine oxides of Zn, Cd or main-group metals, DD-RSH-CAM's gap was always wider than the measured one, by 0.7 eV on average. So this gap may be too wide, and levels may lie nearer one edge or both than is given.", "The remaining notes are on the crystal's structure and ground state.", "The gap of an oxide of Zn, Cd, In or tetravalent Sn in r²SCAN is often half the real one."], "caution": "Some of these results are doubtful; see the notes after them.", "values": {"host_band_gap_eV": 5.08, "stable_charges": [2, 0], "further_charges_may_be_stable": true, "transition_levels": [{"charges": "+2/0", "above_valence_band_eV": 3.25, "below_conduction_band_eV": 1.83}]}, "structure": {"cell": {"a": 6.163, "b": 5.35, "c": 5.011}, "sites": [["Zn", "2a", 0, 0.1536, 0], ["Zn", "4b", 0.2476, 0.3283, 0.4979], ["Be", "2a", 0, 0.8273, 0.4966], ["O", "2a", 0, 0.1199, 0.6066], ["O", "2a", 0, 0.8229, 0.1689], ["O", "4b", 0.2231, 0.6817, 0.6047]], "relaxed_in": "r²SCAN", "starting_structure": "a calculated one from the Alexandria database"}, "ground_state": {"method": "r²SCAN", "program": "our DFT code", "energy_above_hull_meV_per_atom": 23, "magnetic_order": "none"}, "notes_on_the_results": {"notes": ["VASP then ran DD-RSH-CAM on three of the defect's structures and on the perfect cell, with the atoms held. Those are the states that were stable in r²SCAN or might become so, and the hybrid hasn't tested any other charge. The valence-band top is the perfect cell's highest level, moved by r²SCAN's step from its k-point to the true top, and the gap of 5.1 eV is DD-RSH-CAM's by our DFT code. DD-RSH-CAM's share of exact exchange falls from 100% at short range to 26% at long range, which is the inverse of the crystal's electronic permittivity, and is half way between at 0.3 Å.", "As the Fermi level rises through the gap, the defect's charge goes from +2 to 0. (+2/0) lies 3.25 eV above the valence-band top and 1.83 eV below the conduction-band bottom. It takes more than one electron at once (negative U), and there the charge +1 lies 0.18 eV higher. No negative state was found to be stable in the gap.", "Counting from the valence-band top, the study from r²SCAN's energies, in HSE06's gap of 3.5 eV, has (+2/0) at 1.89 eV. That puts (+2/0) 1.59 eV below HSE06's conduction-band bottom.", "At a charge of +2, its nearest Be (at first 1.67 Å away) moves about 0.45 Å outwards, and its 3 nearest Zn (at first 1.98 Å away) move about 0.45 Å outwards. At a charge of 0, its nearest Be (at first 1.67 Å away) moves about 0.4 Å outwards, and its 3 nearest Zn (at first 1.98 Å away) move about 0.25 Å inwards.", "No run was made at a negative charge, since the search stops where PBEsol shows no level of the defect's own for more electrons, so such a state isn't ruled out.", "The remaining notes are on the crystal's structure and ground state.", "Learned potentials relaxed some other structures of this formula and put them higher, and DFT didn't calculate them, so one may still be lower."]}, "run_times": {"this_property": ["Our DFT code, r²SCAN DFPT permittivity and Born charges with their ground state (16 atoms, 96 k-points, further k-points of its own for the field's response): 24 s on 16 vCPUs (AMD EPYC).", "Our DFT code, RPA@r²SCAN dielectric matrix at one q-point with its ground state (16 atoms, 4 k-points, 689 empty bands, 150 eV screening cutoff): 19 s on 16 vCPUs (AMD EPYC).", "Our DFT code, DD-RSH-CAM single point (16 atoms, 64 k-points): 60 s on 16 vCPUs (AMD EPYC).", "Our DFT code, r²SCAN single point (16 atoms, 72 k-points): 12 s on 4 vCPUs (AMD EPYC).", "Our DFT code, HSE06 single point (16 atoms, 64 k-points): 37 s on 16 vCPUs (AMD EPYC).", "Our DFT code, r²SCAN single point with band energies (16 atoms, 108 k-points, bands at 4 k-points): 17 s on 4 vCPUs (AMD EPYC).", "Our DFT code, r²SCAN DFPT Γ-point phonons, permittivity and Born charges with their ground state (16 atoms, 96 k-points, further k-points of its own for the field's response): 62 s on 16 vCPUs (AMD EPYC).", "pydefect, finite-size charge corrections, 10 runs: 2 s each on 4 vCPUs (AMD EPYC), summing to 20 s.", "Its runs, timed or not, include those on the perfect crystal, and the semilocal search for the defect's structures."]}}